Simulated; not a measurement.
{"material": "amorphous SiO₂/largely crystalline HfO₂ with an oxide layer of 75% Sc and 25% Y", "family": "dipole layers between amorphous silica and largely crystalline hafnia", "design": {"dopant": "Y", "codopant": "Sc", "share": 75}, "added_cations_1e14_per_cm2": {"Sc": 5.44, "Y": 1.81}, "method": "Learned potentials made this structure. NEP89 quenched the two films, and PET-MAD relaxed them, and then, with every mass set to 25 u, melted the middle of the stack at 5000 K, held it at 3200 K for 4.5 ps, cooled it to 1400 K in 9 ps and then to 100 K, and relaxed it. r²SCAN at 500 eV (PAW, Γ point, dipole correction) then relaxed it for up to 12 steps, towards 0.12 eV/Å. Atoms tagged 0 stayed where the potentials put them, and those tagged 2 moved as one body. The undoped stacks' and crystalline oxides' values were calculated beforehand in the DFT code, with the same PAW files. A threshold shift is the vacuum step of a blank, which is the same stack with a layer of HfO₂, less this stack's.", "check_against_measurements": "This method missed its check: for six elements, differences between mean shifts were 0.32 V off, where 0.25 was allowed and predicting no change gives 0.44. That supports a large change's direction, and not its size. The other quantities are unchecked. Measured with Sc alone, in other stacks: −0.05 V for a whole film of its oxide, with fixed charge taken out (Adachi et al., ECS Transactions 11(4), 157, 2007). Measured with Y alone, in other stacks: −0.14 V for 0.1 nm of its oxide, and −0.22 V for 0.7 nm (Zheng et al., IEEE Transactions on Electron Devices, 2022).", "limits": "There is no silicon channel, gate metal or fixed charge, and the layer was put at the interface by hand. The potentials have no explicit long-range electrostatics. PET-MAD's energies favour large dipoles more than r²SCAN's do, so it probably exaggerates differences between layers. The slab's free faces can set its gap. The melt's height is fixed by an assumed volume for each oxide, which the added thickness mostly repeats.", "note": "This is one small glass. Its step scatters from glass to glass by 0.6 to 1.2 V, depending on the layer, so only the mean of many is a prediction. A state's shares are as the DFT code divides it among the atoms, and another division would give other shares.", "zero_of_the_shifts": "The blank only adds HfO₂ to HfO₂, which should shift nothing, yet its vacuum step lies 0.26 ± 0.05 V from that of the stack with no layer, for an unknown cause. So the zero of these shifts is unsure by about that much, and those from the blank were mostly more negative than the measured ones. This layer's mean shift is negative from the blank and positive from the stack with no layer, so the calculation doesn't show which way it moves a threshold.", "threshold_shift_of_all_cells_V": {"mean": -0.136, "standard_error": 0.066, "cells": 128, "mean_from_the_stack_with_no_layer": 0.129}, "r2SCAN": {"vacuum_step_hafnia_less_silica_eV": -0.872, "slab_gap_eV": 3.893, "highest_filled_state_shares": {"O": 0.95, "Si": 0.0, "Hf": 0.05, "Sc": 0.0, "Y": 0.0}, "lowest_empty_state_shares": {"O": 0.34, "Si": 0.01, "Hf": 0.28, "Sc": 0.36, "Y": 0.02}, "threshold_shift_V": -0.183, "largest_force_left_eV_per_angstrom": 0.05, "dopants": {"Sc": {"effective_coordination_number": 4.91, "oxygen_bond_angstrom": 2.072, "share_of_its_oxygens_on_Si": 0.41, "share_of_its_oxygens_on_Hf": 0.67}, "Y": {"effective_coordination_number": 5.08, "oxygen_bond_angstrom": 2.257, "share_of_its_oxygens_on_Si": 0.67, "share_of_its_oxygens_on_Hf": 0.42}}, "Si_O_Si_bridges": 41, "oxygens_on_one_Si": 14, "O_O_bonds": 0}, "structure_from_the_learned_potentials": {"cell_angstrom": [10.5, 10.5, 29.0], "elements": "O Si O O O Si Si Si Si O O Si O O Si O O Si O O O Si O O O O O Si Si Si O O O O O Si O Si O Si O O O Si Si O O O Si Si O O Si O Si O O O O O O Si O O Si O O O O O O Si Hf O O Hf O Hf O Hf O O Hf O Hf O O O O O Hf Hf Hf O O Hf O O O Hf O Hf O Hf O O O O Hf Hf Hf Hf O Hf O O O Hf O O O O O Hf O Hf O O O O Hf O O O O Hf O O O O O Hf O O O Sc Sc Y O Y O Sc Sc Sc O O O O O O O O O Sc", "tags": "00010110100001111010110111100011010001011100000110011110100001100101011122221121112222111111222122112222111122111222211221212211111221112122221111111111111111111111", "positions_angstrom": [[9.705, 2.914, 5.308], [5.353, 4.503, 6.719], [2.316, 9.972, 5.833], [6.008, 3.522, 10.618], [0.91, 6.389, 7.648], [9.194, 6.12, 15.242], [8.357, 0.276, 15.542], [0.956, 6.766, 6.049], [4.956, 7.297, 10.852], [6.154, 0.969, 7.914], [7.594, 1.298, 5.746], [10.492, 2.656, 8.458], [0.578, 3.699, 7.363], [7.858, 8.749, 10.048], [4.71, 2.568, 11.026], [1.571, 7.408, 9.952], [2.058, 10.001, 10.254], [9.18, 1.547, 6.085], [5.633, 10.231, 10.129], [6.654, 5.392, 6.339], [1.619, 8.46, 12.462], [2.128, 8.534, 10.952], [1.204, 1.643, 8.836], [8.055, 6.577, 14.272], [9.726, 1.585, 12.27], [3.44, 3.478, 11.44], [0.107, 3.367, 13.975], [7.882, 5.614, 7.345], [3.874, 9.891, 6.369], [2.011, 6.292, 8.834], [5.834, 7.63, 12.146], [6.862, 6.033, 10.238], [5.508, 2.968, 6.202], [4.246, 5.856, 10.774], [10.183, 0.298, 5.735], [0.75, 9.684, 6.298], [4.953, 0.424, 5.667], [7.123, 7.456, 9.386], [9.308, 1.839, 7.683], [2.922, 4.954, 11.124], [10.11, 0.156, 10.136], [5.534, 7.793, 9.373], [0.666, 5.363, 5.226], [6.073, 1.426, 6.349], [3.725, 6.947, 6.532], [9.153, 5.271, 6.5], [5.13, 4.514, 8.34], [2.101, 4.923, 9.683], [10.109, 1.872, 13.804], [10.303, 4.247, 6.042], [4.221, 5.457, 6.074], [9.787, 2.862, 9.93], [0.952, 0.106, 9.249], [7.831, 1.046, 10.457], [6.343, 4.62, 9.498], [3.804, 10.355, 7.933], [0.623, 0.843, 14.512], [2.442, 7.147, 5.596], [4.506, 8.368, 6.294], [0.769, 9.697, 7.931], [0.193, 8.203, 5.832], [7.18, 10.092, 10.721], [7.01, 9.884, 12.308], [7.91, 7.113, 7.995], [4.909, 0.551, 8.883], [3.755, 8.415, 11.12], [7.689, 4.542, 8.566], [4.256, 1.803, 9.644], [3.37, 6.848, 8.128], [5.28, 9.052, 14.447], [0.288, 6.244, 14.753], [9.371, 1.478, 10.72], [0.866, 6.606, 23.335], [0.858, 2.604, 21.767], [0.866, 5.129, 21.951], [4.364, 1.352, 23.348], [7.565, 0.72, 19.125], [9.326, 10.124, 18.549], [2.616, 5.456, 23.768], [0.927, 2.489, 19.344], [2.625, 7.54, 17.985], [7.762, 8.88, 18.081], [6.113, 4.015, 22.241], [6.116, 0.204, 23.774], [0.862, 1.349, 23.347], [7.862, 10.383, 21.953], [6.343, 3.71, 20.067], [5.043, 2.934, 15.638], [2.621, 9.248, 20.119], [0.402, 6.296, 18.735], [4.168, 4.872, 15.913], [3.614, 1.82, 16.71], [7.864, 6.605, 23.338], [4.361, 7.853, 21.76], [0.864, 10.384, 21.946], [0.943, 7.324, 16.712], [2.613, 2.646, 23.722], [7.859, 2.606, 21.762], [0.537, 9.058, 17.903], [9.384, 4.98, 18.025], [6.116, 7.895, 23.715], [7.863, 1.354, 23.346], [4.365, 10.38, 21.959], [2.614, 4.014, 22.246], [7.867, 3.482, 17.894], [1.97, 5.594, 16.579], [1.825, 1.443, 17.789], [7.009, 0.73, 16.365], [6.114, 9.267, 22.243], [9.613, 9.27, 22.232], [6.098, 10.34, 18.053], [2.314, 5.286, 18.683], [9.636, 3.794, 19.933], [4.365, 6.6, 23.343], [2.608, 7.898, 23.713], [9.606, 2.65, 23.724], [7.86, 7.855, 21.753], [1.108, 7.994, 19.691], [0.609, 3.81, 17.803], [9.615, 5.46, 23.765], [4.363, 5.129, 21.952], [8.627, 1.677, 14.646], [9.614, 7.901, 23.703], [4.152, 7.987, 19.495], [4.361, 2.602, 21.762], [2.613, 9.266, 22.238], [9.117, 4.575, 15.888], [9.586, 8.736, 20.072], [5.938, 9.164, 20.025], [7.997, 5.948, 18.999], [7.467, 7.717, 19.679], [9.615, 0.206, 23.763], [6.114, 5.454, 23.766], [2.341, 3.764, 19.987], [3.265, 0.118, 15.839], [7.954, 2.557, 19.725], [2.609, 0.204, 23.766], [9.588, 0.298, 16.646], [7.864, 5.133, 21.95], [0.866, 7.855, 21.749], [6.111, 2.646, 23.717], [9.612, 4.017, 22.247], [4.097, 4.728, 17.929], [9.934, 1.19, 19.623], [6.136, 5.11, 16.411], [1.204, 10.469, 16.138], [1.957, 6.967, 13.703], [4.804, 9.987, 12.507], [1.773, 8.538, 15.393], [7.153, 3.154, 15.83], [2.163, 5.58, 12.376], [0.869, 4.093, 15.599], [7.037, 8.249, 13.708], [3.938, 8.582, 15.808], [4.991, 1.57, 12.231], [2.67, 3.364, 15.705], [2.684, 6.57, 20.162], [4.836, 8.812, 17.632], [4.887, 1.356, 18.133], [3.739, 6.619, 14.902], [5.686, 6.666, 19.447], [9.413, 6.824, 16.731], [8.29, 9.414, 14.765], [6.12, 4.946, 18.503]]}, "structure_after_r2SCAN": {"cell_angstrom": [10.5, 10.5, 29.0], "elements": "O Si O O O Si Si Si Si O O Si O O Si O O Si O O O Si O O O O O Si Si Si O O O O O Si O Si O Si O O O Si Si O O O Si Si O O Si O Si O O O O O O Si O O Si O O O O O O Si Hf O O Hf O Hf O Hf O O Hf O Hf O O O O O Hf Hf Hf O O Hf O O O Hf O Hf O Hf O O O O Hf Hf Hf Hf O Hf O O O Hf O O O O O Hf O Hf O O O O Hf O O O O Hf O O O O O Hf O O O Sc Sc Y O Y O Sc Sc Sc O O O O O O O O O Sc", "tags": "00010110100001111010110111100011010001011100000110011110100001100101011122221121112222111111222122112222111122111222211221212211111221112122221111111111111111111111", "positions_angstrom": [[9.705, 2.914, 5.308], [5.353, 4.503, 6.719], [2.316, 9.972, 5.833], [5.99, 3.548, 10.625], [0.91, 6.389, 7.648], [8.94, 6.203, 15.16], [8.081, 0.425, 15.502], [0.956, 6.766, 6.049], [4.898, 7.331, 10.826], [6.154, 0.969, 7.914], [7.594, 1.298, 5.746], [10.492, 2.656, 8.458], [0.578, 3.699, 7.363], [7.817, 8.749, 10.067], [4.682, 2.604, 10.998], [1.537, 7.417, 9.926], [2.023, 10.029, 10.25], [9.18, 1.547, 6.085], [5.58, 10.208, 10.123], [6.654, 5.392, 6.339], [1.538, 8.511, 12.416], [2.074, 8.552, 10.918], [1.204, 1.643, 8.836], [7.803, 6.636, 14.179], [9.535, 1.632, 12.234], [3.416, 3.51, 11.428], [-0.161, 3.461, 13.943], [7.882, 5.614, 7.345], [3.874, 9.891, 6.369], [2.011, 6.292, 8.834], [5.762, 7.681, 12.114], [6.87, 6.03, 10.241], [5.508, 2.968, 6.202], [4.203, 5.884, 10.77], [10.183, 0.298, 5.735], [0.75, 9.684, 6.298], [4.953, 0.424, 5.667], [7.114, 7.446, 9.392], [9.308, 1.839, 7.683], [2.881, 4.983, 11.13], [10.071, 0.185, 10.123], [5.52, 7.771, 9.35], [0.666, 5.363, 5.226], [6.073, 1.426, 6.349], [3.725, 6.947, 6.532], [9.153, 5.271, 6.5], [5.13, 4.514, 8.34], [2.072, 4.928, 9.684], [9.848, 1.966, 13.768], [10.303, 4.247, 6.042], [4.221, 5.457, 6.074], [9.761, 2.877, 9.908], [0.916, 0.117, 9.244], [7.764, 1.034, 10.378], [6.344, 4.631, 9.495], [3.804, 10.355, 7.933], [0.349, 0.932, 14.479], [2.442, 7.147, 5.596], [4.506, 8.368, 6.294], [0.769, 9.697, 7.931], [0.193, 8.203, 5.832], [7.126, 10.092, 10.723], [6.916, 9.939, 12.307], [7.91, 7.113, 7.995], [4.909, 0.551, 8.883], [3.694, 8.435, 11.068], [7.689, 4.542, 8.566], [4.256, 1.821, 9.621], [3.37, 6.848, 8.128], [5.051, 9.156, 14.4], [0.02, 6.321, 14.664], [9.287, 1.498, 10.674], [0.521, 6.813, 23.265], [0.513, 2.811, 21.697], [0.521, 5.336, 21.881], [4.019, 1.559, 23.277], [7.248, 0.904, 19.045], [9.005, 10.31, 18.5], [2.271, 5.662, 23.697], [0.6, 2.667, 19.292], [2.314, 7.702, 17.916], [7.454, 9.061, 18.021], [5.768, 4.222, 22.171], [5.771, 0.411, 23.704], [0.517, 1.556, 23.277], [7.517, 10.589, 21.883], [6.022, 3.906, 20.0], [4.758, 3.061, 15.616], [2.277, 9.426, 20.04], [0.095, 6.462, 18.658], [3.886, 5.002, 15.859], [3.304, 1.954, 16.662], [7.519, 6.812, 23.268], [4.016, 8.06, 21.69], [0.519, 10.591, 21.876], [0.647, 7.471, 16.643], [2.268, 2.853, 23.652], [7.514, 2.812, 21.692], [0.204, 9.211, 17.815], [9.064, 5.144, 17.974], [5.772, 8.102, 23.645], [7.518, 1.56, 23.276], [4.02, 10.587, 21.888], [2.269, 4.22, 22.176], [7.535, 3.656, 17.839], [1.673, 5.742, 16.515], [1.504, 1.605, 17.724], [6.707, 0.871, 16.283], [5.769, 9.474, 22.173], [9.268, 9.477, 22.162], [5.788, 10.503, 17.984], [2.008, 5.455, 18.622], [9.302, 3.988, 19.862], [4.02, 6.807, 23.272], [2.263, 8.105, 23.642], [9.261, 2.856, 23.653], [7.515, 8.062, 21.682], [0.776, 8.159, 19.627], [0.293, 3.967, 17.745], [9.27, 5.667, 23.695], [4.018, 5.336, 21.882], [8.347, 1.787, 14.562], [9.269, 8.107, 23.632], [3.824, 8.174, 19.423], [4.016, 2.808, 21.692], [2.268, 9.473, 22.168], [8.836, 4.683, 15.839], [9.258, 8.929, 20.012], [5.605, 9.364, 19.946], [7.682, 6.159, 18.904], [7.131, 7.905, 19.616], [9.27, 0.412, 23.693], [5.769, 5.66, 23.696], [2.011, 3.944, 19.93], [2.975, 0.247, 15.8], [7.627, 2.735, 19.663], [2.264, 0.41, 23.696], [9.288, 0.529, 16.624], [7.518, 5.339, 21.88], [0.521, 8.061, 21.679], [5.766, 2.853, 23.646], [9.267, 4.224, 22.176], [3.798, 4.922, 17.873], [9.599, 1.388, 19.569], [5.844, 5.26, 16.334], [0.906, 10.592, 16.124], [1.746, 7.017, 13.67], [4.676, 10.051, 12.451], [1.491, 8.658, 15.322], [6.865, 3.291, 15.765], [2.096, 5.611, 12.366], [0.579, 4.207, 15.575], [6.851, 8.348, 13.724], [3.653, 8.728, 15.743], [4.946, 1.608, 12.204], [2.383, 3.503, 15.659], [2.35, 6.751, 20.096], [4.536, 8.966, 17.559], [4.574, 1.509, 18.083], [3.47, 6.752, 14.854], [5.36, 6.856, 19.391], [9.125, 6.951, 16.626], [8.076, 9.519, 14.798], [5.811, 5.133, 18.444]]}, "run_times": ["melt and quench of 2 cells with the learned potential PET-MAD, 64 runs (164 atoms): 3,015 to 5,520 s each on 4 vCPUs (AMD EPYC, Intel Xeon).", "r²SCAN relaxation, 128 runs (164 atoms): 101 to 997 s each on 16 vCPUs (AMD EPYC, Intel Xeon).", "HSE06 single point, 4 runs (164 atoms): 421 to 898 s each on 16 vCPUs (AMD EPYC, Intel Xeon)."]}